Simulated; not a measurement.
{"formula": "FePO4", "space_group": "Pna2_1", "property": "lattice thermal conductivity", "of": {"temperature_K": 300}, "method": {"name": "the phonons' Boltzmann equation with three-phonon, four-phonon and isotope scattering but none by spins, and wave-like tunnelling between branches, on forces from r²SCAN+U", "program": "The DFT code, phono3py 4.13 and FourPhonon 1.3, with our own scripts for the force constants", "known_error": "In our tests near 300 K, some in PBEsol, crystals that were too anharmonic for this method or had imaginary modes came out at 0.3 to 4 times the measured value."}, "notes": ["The crystal is taken as perfectly ordered, and any mixing of its elements on one kind of site, as in a solid solution, would usually lower the conductivity, and greatly if their masses differ widely.", "The forces are those of the antiferromagnetic state that was calculated, at 0 K. Heat that the spins carry is left out, and so is their scattering of phonons. That scattering would lower the lattice's part, above all where the spins are disordered. In our test at 300 K, MnF₂, MnO and MnTe, and NiO and Fe₂O₃ with a U, came out at 0.7 to 1.4 times their measured conductivities, but Cr₂O₃ at 3.4 times.", "An element's sites are numbered in the order in which the structure lists them.", "Wavevectors q are in the reciprocal axes of the conventional cell.", "The remaining notes are on the crystal's structure and ground state.", "In our tests on oxides, the gap in r²SCAN with a U missed measured ones by 0.5 eV on average, and was about as often too wide as too narrow.", "r²SCAN+U can choose the wrong magnetic order, or give one to a crystal that really has none."], "caution": "Some of these results are doubtful; see the notes after them.", "structure": {"cell": {"a": 10.32, "b": 5.142, "c": 7.138}, "sites": [["Fe", "4a", 0.1534, 0.188, 0], ["P", "4a", 0.0947, 0.686, 0.2493], ["O", "4a", 0.0477, 0.2571, 0.7935], ["O", "4a", 0.1118, 0.3956, 0.2054], ["O", "4a", 0.1365, 0.8421, 0.0764], ["O", "4a", 0.177, 0.7568, 0.4211]], "relaxed_in": "r²SCAN+U (U = 2.5 eV on Fe)", "starting_structure": "a calculated one from the Alexandria database"}, "values": {"conductivity_W_per_m_K": null}, "ground_state": {"method": "r²SCAN+U", "program": "dft", "energy_above_hull_meV_per_atom": 27, "magnetic_order": "antiferromagnetic"}, "notes_on_the_results": {"notes": ["The conductivity isn't settled, since the calculation gives its phonons a mean width of 19.8% of their frequencies, counting none as over 100%, which is too wide for the method, whose limit is 8%. That width may be the method's error, since the crystal has stiff bonds, with phonons up to 1183 cm⁻¹, and where such bonds swing, as in a molecular ion, this method can overstate four-phonon scattering. Without four-phonon scattering, whose calculated rates are unsure once they are so high, the mean width would be 3.5%. The fitted force constants give no imaginary phonon.", "The solution itself came to 0.95 W/(m K), as a mean over directions. That and the figures below may be far off, and count as no values. In our tests, crystals that were too anharmonic mostly came out at 0.4 to 0.9 times their measured conductivities, but CuI at 4 times. The force constants were fitted to the forces in 70 randomly displaced supercells, with Born charges found by perturbation theory with PBEsol+U, on the crystal as relaxed in that, with a U of 3.5 eV on Fe.", "By direction, the solution came to 0.95 W/(m K) along a, 0.96 along b and 0.95 along c.", "The heat capacity is 1.72 MJ/(m³ K). In displacements as large as classical thermal motion's, the cubic forces are 14% of the harmonic ones. The strongest bonds set that figure, which says little of a loosely held atom. Over all the modes, most of which carry little heat, the phonons' widths are on average 19.8% of their frequencies, and would be 3.5% without four-phonon scattering. Four-phonon collisions make 62% of the scattering of those that carry the heat.", "Half of the heat is carried by phonons below 63 cm⁻¹, and nine tenths below 323, in a spectrum that reaches 1183 and whose widest gap runs from 657 to 1007. Half is carried by free paths of over 0.86 nm, in modes that hold 3.3% of the heat capacity. Half is carried by phonons that are faster than 2.1 km/s, and half by those that live longer than 0.46 ps. These medians follow whichever modes still carry the heat, so more scattering can raise them.", "By frequency, in steps of 50 cm⁻¹ from zero, the shares of the heat are 43, 22, 12, 1, 7, 3, 4, 2 and 2%, with 4% above 450. By branch, counted from the lowest at each wavevector, the first 6 carry 5, 13, 22, 3, 5 and 6%, and the other 66 together 46%.", "These are the 8 modes with the largest shares of the heat on this mesh of 225 wavevectors, each with its number of equivalent wavevectors, its frequency, speed and lifetime, and their joint share: branch 3 at q = (0, 1/9, 0), ×2, 25 cm⁻¹, 3.0 km/s, 13 ps, 7.0%; branch 2 at q = (1/5, 0, 0), ×2, 18 cm⁻¹, 2.9 km/s, 14 ps, 6.2%; branch 3 at q = (1/5, 1/9, 0), ×4, 30 cm⁻¹, 3.1 km/s, 5.7 ps, 5.9%; branch 2 at q = (0, 1/9, 0), ×2, 21 cm⁻¹, 3.4 km/s, 5.8 ps, 4.1%; branch 3 at q = (1/5, 0, 0), ×2, 21 cm⁻¹, 2.9 km/s, 8.8 ps, 3.8%; branch 1 at q = (1/5, 0, 0), ×2, 11 cm⁻¹, 1.8 km/s, 7.2 ps, 1.2%; branch 1 at q = (2/5, 0, 0), ×2, 23 cm⁻¹, 2.0 km/s, 5.5 ps, 1.0%; branch 7 at q = (1/5, 1/9, 2/5), ×8, 66 cm⁻¹, 2.7 km/s, 0.63 ps, 0.8%. The modes nearest Γ also stand for the longer waves that the mesh misses, so their shares, and those of the lowest frequencies, depend on the mesh. The four-phonon rates are sampled at random, so the lifetime and share of a mode that is scattered mostly that way can be far off.", "It would be 139% higher without four-phonon scattering, the same with one isotope of each element, and the same by relaxation times, which treat every collision as resisting the flow. The rise without four-phonon scattering is more than those collisions' share suggests, partly since it rests on modes with little other scattering, which are sampled coarsely. Tunnelling between modes gives 72% of it, or 0.69 W/(m K), which is left out of the shares of the heat above. Our own correction for the longest sound waves, which phono3py's mesh samples poorly, gives 3% of the conductivity. In grains of 100 nm, whose walls scatter every phonon, it is 0.93 W/(m K), or 98% as much. That includes 0.69 W/(m K) of tunnelling, which was calculated again with the walls' scattering added to the modes' widths. Of the heat in those grains, tunnelling aside, half is carried below 70 cm⁻¹ and nine tenths below 342, and the lowest three branches carry 36%. With tunnelling, the conductivity within such a grain is 0.92 W/(m K) along a, 0.92 along b and 0.95 along c. Tunnelling isn't calculated again for the mean values without four-phonon scattering and with one isotope of each element, but is held at 0.69 W/(m K).", "By the fitted force constants, the lowest optical mode at Γ is 49 cm⁻¹, with 81% of its kinetic energy on O (31% on O2 and 25% on O1) and 12% on Fe; and the lowest mode of the waves that double the cell, at q = (0, 0, 1/2), is 14 cm⁻¹, with 55% of its kinetic energy on O (15% on O1 and 14% on O3), 29% on Fe and 16% on P. Under 40 cm⁻¹ the fit can be off by tens of cm⁻¹, and can hide a weak instability. A mode can be low because its atoms are heavy, so these shares needn't show which atom is held most loosely.", "At 300 K its phonons are strongly damped. Heat then also shifts their frequencies, which is left out, and can change the value by a third or more. The widths and the four-phonon share may be too high, and the conductivity too low, since the crystal has stiff bonds, with phonons up to 1183 cm⁻¹, and where such bonds swing, as in a molecular ion, this method can overstate four-phonon scattering.", "A separate calculation of its harmonic spectrum, by frozen waves, found no imaginary mode at its own wavevectors.", "The remaining notes are on the crystal's structure and ground state.", "The crystal lies 27 meV per atom above another structure of this formula, one from the Materials Project in space group P-1.", "Another structure of this formula, a measured one (COD 1518115) in space group P3_121, lies 10 meV per atom below the crystal."]}, "run_times": {"this_property": ["Drawing of randomly displaced supercells: 2 s on 4 vCPUs (AMD EPYC).", "r²SCAN+U single point, 74 runs (spin-polarised): from 10 s (120 atoms, 1 k-point) to 1.9 min (120 atoms, 4 k-points) on 16 vCPUs, summing to 37 min.", "PBEsol+U single point (24 atoms, 36 k-points, spin-polarised): 32 s on 4 vCPUs (Intel Xeon).", "PBEsol+U single point (24 atoms, 108 k-points, spin-polarised): 15 s on 16 vCPUs (AMD EPYC).", "PBEsol+U relaxation (24 atoms, 36 k-points, spin-polarised, 7 steps): 24 s on 16 vCPUs (AMD EPYC).", "PBEsol+U single point with band energies, 3 runs (24 atoms, 108 k-points, spin-polarised): from 30 s (bands at 74 k-points) to 49 s (bands at 20 k-points) on 16 vCPUs, summing to 2.0 min.", "PBEsol+U DFPT permittivity and Born charges with their ground state (24 atoms, 36 k-points, further k-points of its own for the field's response, spin-polarised): 59 s on 16 vCPUs (Intel Xeon).", "phono3py and FourPhonon, phonon Boltzmann transport with three-phonon scattering and randomly sampled four-phonon processes, after a fit of force constants to given forces (24 atoms, 225 three-phonon q-points): 8.3 min on 16 vCPUs (AMD EPYC).", "Together these used 13 vCPU-hours."]}}